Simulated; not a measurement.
{"formula": "In5P3S3", "space_group": "Pmm2", "property": "spin–orbit splittings at the band edges", "method": {"name": "r²SCAN with spin–orbit coupling", "program": "dft", "known_error": "In our tests on 11 semiconductors with no atom heavier than tellurium, r²SCAN's split-off energies were typically 5% under the measured ones (in Carrier and Wei, arXiv:cond-mat/0403409), while its gaps are usually too narrow, and its spin splittings have had only one test against measurement (Sakano et al., arXiv:1205.3005)."}, "notes": ["The bands, and so the gap, were made self-consistent with spin–orbit coupling, with no atom moved.", "The remaining notes are on the crystal's structure and ground state.", "The gap in r²SCAN+rVV10 is typically 20 to 30% too narrow, by our tests."], "values": {"r²SCAN_gap_without_the_coupling_eV": 1.17, "r²SCAN_gap_with_the_coupling_eV": 1.17, "valence_top_at": "Γ", "conduction_bottom_at": "Γ", "valence_spin_splitting_meV": 0, "valence_spin_splitting_coefficient_α_eV_Å": "under 0.05", "conduction_spin_splitting_meV": 0, "conduction_spin_splitting_coefficient_α_eV_Å": "under 0.05"}, "structure": {"cell": {"a": 4.084, "b": 12.206, "c": 5.789}, "sites": [["In", "1a", 0, 0, 0], ["In", "2g", 0, 0.3456, 0.0117], ["In", "2h", 0.5, 0.1722, 0.5046], ["P", "1c", 0.5, 0, 0.2577], ["P", "2g", 0, 0.174, 0.761], ["S", "1b", 0, 0.5, 0.7552], ["S", "2h", 0.5, 0.3451, 0.2736]], "relaxed_in": "r²SCAN+rVV10", "starting_structure": "a calculated one, made by putting other elements into a structure from the Materials Project or the Crystallography Open Database and relaxing it with the learned potential PET-OMat"}, "ground_state": {"method": "r²SCAN+rVV10", "program": "dft", "energy_above_hull_meV_per_atom": 42, "magnetic_order": "none"}, "notes_on_the_results": {"notes": ["Without the coupling, neither edge is a threefold level that lies clear of the other bands, so no split-off energy is given.", "Spins at the valence edge: the band's two branches lie within 1 meV of each other. Near Γ they have no splitting that is linear in k, or one with a coefficient under 0.05 eV Å.", "Spins at the conduction edge: the band's two branches lie within 1 meV of each other. Near Γ they have no splitting that is linear in k, or one with a coefficient under 0.05 eV Å. The fit gives about 0.034, which is too small to be resolved here."]}, "run_times": {"this_property": ["r²SCAN single point, 2 runs (11 atoms): 15 s (32 k-points) and 25 s (140 k-points) on 4 vCPUs (AMD EPYC).", "r²SCAN single point with band energies (11 atoms, 32 k-points, bands at 72 k-points): 10 s on 16 vCPUs (AMD EPYC).", "r²SCAN single point with band energies (11 atoms, 32 k-points, bands at 4 k-points): 12 s on 4 vCPUs (AMD EPYC).", "r²SCAN+SOC single point with band energies (11 atoms, 32 k-points, with a search for the band edges over many further k-points): 52 s on 16 vCPUs (AMD EPYC).", "Together these used 20 vCPU-minutes."]}}